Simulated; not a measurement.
{"formula": "RbBiF6", "space_group": "R-3", "property": "band gap under pressure", "method": {"name": "r²SCAN, from cells of slightly less and more volume with the shape and atoms relaxed, at 0 K", "program": "dft", "known_error": "In our tests of r²SCAN on nine mostly stiff crystals without moments, the gap's dE/d ln V was on average 1.0 eV from the measured one and its dE/dP 7 meV per GPa, though a soft crystal's error per GPa can be many times that."}, "notes": ["The slopes leave out spin–orbit coupling, which can change them.", "The remaining notes are on the crystal's structure and ground state.", "The gap of a halide in r²SCAN is typically 25 to 35% too narrow, by our tests."], "caution": "Some of these results are doubtful; see the notes after them.", "structure": {"cell": {"a": 7.713, "c": 7.796}, "sites": [["Rb", "3a", 0, 0, 0], ["Bi", "3b", 0, 0, 0.5], ["F", "18f", 0.0551, 0.2301, 0.6543]], "relaxed_in": "r²SCAN", "starting_structure": "a calculated one from the Materials Project"}, "values": {"gap_slope_with_pressure_meV_per_GPa": -16.6, "gap_slope_with_log_volume_eV": 0.28, "least_direct_gap_slope_with_log_volume_eV": -0.88, "hydrostatic_bulk_modulus_GPa": 17.1}, "ground_state": {"method": "r²SCAN", "program": "dft", "energy_above_hull_meV_per_atom": 0, "band_gap_eV": 3.88, "band_gap_with_spin_orbit_eV": 3.91, "magnetic_order": "none"}, "notes_on_the_results": {"notes": ["With 2% less and more volume (steps of 0.02 in ln V), and the shape and atoms relaxed, the pressure changes by +0.38 and −0.31 GPa, which is a bulk modulus of 17.1 GPa. Each 1% of volume changes a by 0.30% and c by 0.41%.", "The r²SCAN gap changes by −4 meV when squeezed and by +7 meV when stretched, so dE/d ln V is 0.28 eV and dE/dP is −16.6 meV per GPa.", "The least direct gap changes by +20 meV when squeezed and by −15 meV when stretched, so its dE/d ln V is −0.88 eV and its dE/dP is 51.1 meV per GPa.", "A slope of under 1 eV in the volume is within the method's error, so even its sign is unsure."]}, "run_times": {"this_property": ["r²SCAN relaxation in a fixed cell, 5 runs (8 atoms, 275 k-points): from 6 s (2 steps) to 9 s (4 steps) on 16 vCPUs (AMD EPYC), summing to 35 s.", "r²SCAN single point with band energies, 3 runs (8 atoms, 81 k-points): from 9 s (bands at 33 k-points) to 11 s (bands at 51 k-points) on 4 vCPUs (AMD EPYC), summing to 29 s.", "Together these used 11 vCPU-minutes."]}}